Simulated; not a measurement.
{"formula": "SrAg2Sn2", "space_group": "C2/m", "property": "optical response and colour of a metal", "method": {"name": "r²SCAN", "program": "dft", "known_error": "In our tests on 21 metals, its reflectance near 633 nm missed the measured one by 4 percentage points in the median, but by 19 to 28 in copper, TiN and AuAl₂, and in an earlier test by 38 in VN."}, "notes": ["The spectrum is that of independent particles, without local fields or spin–orbit coupling. The free electrons' damping isn't calculated, but taken as 0.1 eV. The transitions between bands are smeared by 0.1 eV, and their lifetimes, which would smooth peaks and dips, are left out.", "A reflectance is a flat surface's at normal incidence, and the colour is that of its mirror reflection in daylight. They and ε are means over polarisations. The film is free-standing and has that mean ε, and the sunlight is AM1.5G. The sphere is far smaller than the wavelength, and a value for a range is a mean over photon energy. The dip is the lowest clear local minimum from 390 to 750 nm, and its place is only rough.", "r²SCAN puts the filled d bands of Ag too high, so any transitions from them begin too low, in a true metal by some tenths of an eV.", "The lowest plasmon is taken as the first energy at which ε₁ rises through zero with an ε₂ under 2, or under 5 if that zero is sharp. The strongest peak of energy loss can lie far higher. Over 8 eV ε₁ often grazes zero, so the plasmon can be many eV wide, and another zero could have counted. Its energy hasn't been tested against measurement."], "values": {"unscreened_plasma_energy_of_free_electrons_eV": 5.41, "least_unscreened_plasma_energy_over_polarisations_eV": 4.81, "polarisation_of_plasmon_and_onset": "in the direction in which the crystal conducts best", "lowest_plasmon_eV": 11.56, "interband_onset_eV": null, "reflectance_percent": {"450 nm": 51, "550 nm": 44, "633 nm": 40, "650 nm": 38}, "permittivity_at_633_nm": {"ε1": 3.9, "ε2": 11}, "dip_in_reflectance": {"wavelength_nm": 690, "reflectance_percent": 37}, "interband_ε2": {"0.5 eV": 21, "0.75 eV": 16, "1 eV": 10, "1.25 eV": 9.1, "1.5 eV": 8.1, "2 eV": 11, "3 eV": 11, "5 eV": 5.5}, "colour_CIELAB": {"L*": 72, "a*": 0, "b*": -7, "C*": 7}, "sunlight_absorbed_by_an_opaque_piece_percent": 46, "daylight_through_a_10_nm_film_percent": 35, "width_of_hyperbolic_range_eV": 0.0, "absorption_of_a_small_sphere_in_water_um2_per_um3": {"400 to 700 nm": 17, "700 to 1350 nm": 11}, "mean_interband_ε2_from_800_to_2500_nm": 12}, "structure": {"cell": {"a": 12.424, "b": 4.698, "c": 4.717, "beta": 111.22}, "sites": [["Sr", "2a", 0, 0, 0], ["Ag", "4i", 0.2495, 0, 0.779], ["Sn", "4i", 0.378, 0, 0.3989]], "relaxed_in": "r²SCAN", "starting_structure": "a guess, made by putting other elements into another crystal's structure, and relaxing or resizing it with learned potentials"}, "ground_state": {"method": "r²SCAN", "program": "dft", "energy_above_hull_meV_per_atom": 0, "magnetic_order": "none"}, "notes_on_the_results": {"notes": ["The free electrons' plasma energy is 5.41 eV (6.4 perpendicular to the bc plane, 4.8 along b and 4.8 along c). The plasmon is given for light polarised in the direction in which the crystal conducts best. That polarisation's ε₁ first rises through zero at 3.48 eV, but with an ε₂ of 8.4 that is too damped to count as a plasmon. The lowest zero that is sharp, or has little loss, is the plasmon at 11.56 eV.", "Up to 8 eV, the mean ε₂ of the transitions between bands has local peaks of 15 at 2.7 eV and 13 at 3.7 eV. For light polarised in the direction in which the crystal conducts best, the ε₂ of the transitions between bands is already over 1 at 0.3 eV, the lowest energy that is looked at, so no onset is given. A clear window, in which it stays under 1 just above the plasmon, is looked for only where the plasmon lies under 5 eV.", "At 633 nm, by axis, ε is −1.4 + 14i perpendicular to the bc plane, 6.6 + 10i along c and 6.6 + 8.1i along b. Depending on the polarisation, the reflectance runs from 32 to 50%, a contrast of 18 points.", "Between 0.5 and 5 eV, a small sphere of it in water absorbs with its most prominent peak at 1.66 eV, where its cross-section for each volume is 16 μm² per μm³ and ε is −5.7 + 9.3i for the polarisation that absorbs most. By 5 eV that cross-section has risen further, to 99. The sphere's plasmon needs ε₁ near −3.5 and a small ε₂.", "From 1.48 eV to 3.67 eV, ε₁ is negative for one polarisation and positive for another. But to count as hyperbolic it has to be larger in size than ε₂ in both, and no such range is 0.05 eV wide. Within that stretch it comes nearest at 1.71 eV, where ε is −4.1 + 9.7i nearly perpendicular to the bc plane and 3.4 + 8.2i at 7° from c."]}, "run_times": {"this_property": ["r²SCAN single point with independent-particle optics (5 atoms, 480 k-points, 240-point k-mesh for the optics, 80 bands, k·p interpolation between the k-points): 86 s on 4 vCPUs (AMD EPYC)."]}}